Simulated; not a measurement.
{"material": "A free film of tetragonal (P4₂/nmc) ZrO2 with (112) faces, 8 layers of cations thick, at its crystal's own lattice, with 5 × (H2O taken up) on each face of the cell", "series": ["A free film of tetragonal (P4₂/nmc) ZrO2 with (112) faces, 8 layers of cations thick, at its crystal's own lattice, with both faces ended alike. What changes is the ending.", "A free film of a compound in the phase tetragonal (P4₂/nmc) with (112) faces, 8 layers of cations thick, at its crystal's own lattice, with 5 × (H2O taken up) on each face of the cell. What changes is the compound.", "A free film of ZrO2 with faces that come from the fluorite cube's {110}, 8 layers of cations thick, at its crystal's own lattice, with 5 × (H2O taken up) on each face of the cell. What changes is the phase and its face.", "A free film of tetragonal (P4₂/nmc) ZrO2 with (112) faces, 8 layers of cations thick, at its crystal's own lattice, with n × (H2O taken up) on each face of the cell. What changes is the number n."], "method": "Plane-wave PAW DFT in VASP 6.6.1, with static nuclei and a 600 eV cutoff, on a neutral periodic film of Zr16O42H20 with 14 Å of vacuum and a dipole correction. It was cut from the crystal's r²SCAN+rVV10 structure (indexed on a cell of 3.595, 3.595 and 5.204 Å at 90.0°, 90.0° and 90.0°), with a face of 5.084 × 7.275 Å at 90.0°. Energies are on a 2×1 k-mesh that is shifted off Γ. Levels are on a 2×2 one with Γ, which can miss a band's edge, and so are HSE06's energies, as differences from r²SCAN+rVV10's. One-shot HSE06 is HSE06's energy and levels on r²SCAN+rVV10's orbitals, without self-consistency. There is no vibrational energy, substrate or electrode. The learned potential PET-MAD, with an electrostatic term of ours, relaxed 921 arrangements of a face on 1 cut of the crystal, with the inside held, and then 60 whole films. It also relaxed 4 starts made from the forms that like films take at another thickness or strain, in a smaller cell or in a like compound. With steps from PET-MAD, r²SCAN+rVV10 relaxed 5 structures, and this is the lowest that keeps the phase. The others ended +0.00, +0.03, -0.88 and -0.88 eV from it. One that only DFT keeps may have little or no barrier against leaving its phase. No larger cell was searched, and no other phase unless this film or a like one fell into it. Every atom was free, with no symmetry. The other functionals' values are single points on that structure and on its crystal's. By our own marks, a film keeps its phase if at most a twentieth of its middle layers' bonds break, as few are new, and as vectors they lie within 0.3 Å of the crystal's on average, and keep 40% of the differences between their lengths. A bond that moves by over 1.2 Å counts as broken.", "known_errors": ["r²SCAN+rVV10's adsorption energies of water, with no vibrations, against 10 heats measured on oxides' powders: 39% off on average (our mark is 25%), and 10 are too large in size; the changes between them are 59% off (mark 50%), and 26 of 33 go the right way. This missed our marks.", "r²SCAN+rVV10's adsorption energies of water and ammonia, with no vibrations, against 6 from thermal desorption off single faces of TiO2 and MgO: 24% off on average (our mark is 25%), and 5 are too large in size; the changes between them are 40% off (mark 50%), and 6 of 6 go the right way. This met our marks.", "r²SCAN+rVV10's surface energies with water, against 7 measured on powders: 62% off on average (our mark is 25%), and 0 are too large in size; the changes between them are 92% off (mark 50%), and 13 of 17 go the right way. This missed our marks.", "The crystals' ionisation energies in HSE06, one-shot or self-consistent, against 9 from photoemission on oxides and GaN: 7% off on average (our mark is 10%), and 3 are too large in size; the changes between them are 71% off (mark 50%), and 24 of 27 go the right way. This missed our marks.", "A search with twice the effort, from another seed, found a lower form, by over 0.02 J/m², in 3 of 34 films with an ending or moved ions that keep their phase. The largest gain was 0.09 J/m², or 8% of their mean surface energy.", "The records give the forms so found, but a film with no such start may have missed as much.", "With hydrogen on the faces, the levels depend on which of several nearly tied arrangements is lowest. In 33 of our first 94 watered films with several forms, those within 0.1 eV of each other differed by over 0.5 eV in the vacuum's step, and by up to 1.9 eV, or 30% of an ionisation energy.", "In PBEsol, Quantum ESPRESSO's energies for each area differ from VASP's by 1.1% on average, in 82 of our bare films.", "On average over the 319 of our bare ZrO2 films that had both, one-shot HSE06 differs from self-consistent HSE06 by 0.2% in the energy for each area, +0.05 eV (+0.6%) in the ionisation energy and +0.12 eV (+2.4%) in the gap."], "doubts": ["Some of these results are doubtful; see the notes after them."], "thickness_at_the_crystal's_density_nm": 1.45, "r²SCAN+rVV10_phase": "Of the 96 bonds that its middle has as cut, it has broken 2, and it has made 0 new. As vectors they lie 0.11 Å from the crystal's, and have 113% of the differences between their lengths. The coordination there is 6.4. So it keeps its phase. It is only metastable, as another film that was found lies 0.88 eV a cell (55 meV per cation) lower in r²SCAN+rVV10, at the same lattice. Of the 96 bonds that that one's middle has as cut, it has broken 12, and it has made 0 new. As vectors they lie 0.50 Å from the crystal's, and have 122% of the differences between their lengths. The coordination there is 6.7. So it has left its phase, as it was cut. Of the compound's crystals that we calculated, each turned and strained to fit, the nearest to its middle is polar orthorhombic (Pca2₁), with the atoms a root-mean-square 0.05 Å off, and the next is non-polar orthorhombic (Pbcn), at 0.35 Å.", "energies": {"about": "The film's energy over that of its crystal and the gases, for the area of its two faces, so it's their mean. The cell takes up 10 H2O, as free molecules at 0 K.", "surface_energy_J_per_m2": {"r²SCAN+rVV10": -0.84, "r²SCAN": -0.782, "PBEsol": -0.827, "LDA": -1.39, "one-shot HSE06": -0.518}, "the_compound's_usual_phase": "monoclinic (P2₁/c)", "the_film's_energy_over_that_phase's_crystal_and_the_gases_meV_per_cation": {"r²SCAN+rVV10": -181.4, "r²SCAN": -145.7, "PBEsol": -159.9, "LDA": -346.3, "one-shot HSE06": -52.9}, "its_own_crystal's_part_of_that_meV_per_cation": {"r²SCAN+rVV10": 60.9, "r²SCAN": 79.8, "PBEsol": 78.7, "LDA": 54.7, "one-shot HSE06": 96.6}, "coverage": "13.52 × (H2O taken up) per nm²", "energy_of_the_change_from_the_bare_film_eV": {"for": "each (H2O taken up)", "r²SCAN+rVV10": -1.269, "r²SCAN": -1.125, "PBEsol": -1.104, "LDA": -1.49, "one-shot HSE06": -0.947, "methods_agree_on_the_sign": "yes"}}, "r²SCAN+rVV10_stress": {"about": "The film's stress beyond its crystal's, as the mean of its two faces. It's positive where a face would shrink, and x is along the cell's first axis.", "surface_stress_N_per_m": {"xx": 0.12, "yy": -0.32, "xy": -0.11}}, "levels_eV": {"the_top's_vacuum_over_the_bottom's": {"r²SCAN+rVV10": -0.01, "r²SCAN": -0.01, "PBEsol": -0.01, "LDA": -0.01}, "about_the_edges": "Against the vacuum beside each face. The film's own edges are its last filled and first empty levels, wherever in the film they lie. The crystal's edges are those of the bulk, placed by the mean potential at the middle layers' cations, so they leave out surface states and confinement.", "the_film's_own_edges": {"r²SCAN+rVV10": {"top": {"ionisation_energy": 6.0, "electron_affinity": 1.23}, "bottom": {"ionisation_energy": 6.01, "electron_affinity": 1.24}, "gap": 4.77}, "one-shot HSE06": {"top": {"ionisation_energy": 6.73, "electron_affinity": 0.94}, "bottom": {"ionisation_energy": 6.74, "electron_affinity": 0.96}, "gap": 5.79}}, "the_crystal's_edges": {"r²SCAN+rVV10": {"top": {"ionisation_energy": 6.01, "electron_affinity": 1.42}, "bottom": {"ionisation_energy": 6.02, "electron_affinity": 1.44}, "gap": 4.58}, "one-shot HSE06": {"top": {"ionisation_energy": 6.73, "electron_affinity": 0.93}, "bottom": {"ionisation_energy": 6.74, "electron_affinity": 0.94}, "gap": 5.8}}, "change_in_the_crystal's_ionisation_energy_from_the_bare_film_as_the_faces'_mean": {"r²SCAN+rVV10": -1.08, "one-shot HSE06": -1.08, "methods_agree_on_the_sign": "yes"}}, "r²SCAN+rVV10_structure": {"about": "Coordinations are Hoppe's effective ones, with their weighted bond lengths. An anion's charge is Bader's, with its hydrogens'. A face's anions are those down to 1.2 Å under its outer layer of cations.", "space_group_within_0.05_A": "P-1", "its_cut_leaves_two_like_faces": true, "the_crystal": {"coordination": 6.7, "bond_A": 2.156, "bader_charge_e": 2.69, "anions": ["8 O on 4 cations at 2.23 Å, -1.34 e"]}, "layers_of_cations_from_the_top": {"coordination": [6.5, 6.2, 6.2, 6.5, 6.5, 6.2, 6.2, 6.5], "bond_A": [2.148, 2.133, 2.138, 2.15, 2.15, 2.138, 2.133, 2.148], "bader_charge_e": [2.71, 2.68, 2.68, 2.68, 2.68, 2.68, 2.68, 2.71]}, "spacings_between_them_A": [1.801, 1.868, 1.806, 1.843, 1.806, 1.866, 1.802], "their_changes_from_the_crystal's_percent": [-0.9, 2.7, -0.7, 1.4, -0.6, 2.6, -0.9], "each_face's_anions_and_any_foreign_ones_inside": {"top": ["2 O on 3 cations at 2.09 Å, -1.30 e", "2 OH on 1 cation at 2.16 Å, -0.70 e", "1 OH on 2 cations at 2.23 Å, -0.71 e", "1 OH on 3 cations at 2.35 Å, -0.71 e", "1 OH2 on 0 cations, -0.01 e", "2 OH2 on 1 cation at 2.45 Å, -0.02 e"], "bottom": ["2 O on 3 cations at 2.09 Å, -1.30 e", "2 OH on 1 cation at 2.16 Å, -0.70 e", "1 OH on 2 cations at 2.23 Å, -0.71 e", "1 OH on 3 cations at 2.35 Å, -0.70 e", "1 OH2 on 0 cations, -0.00 e", "2 OH2 on 1 cation at 2.45 Å, -0.02 e"]}, "cell_A": [[5.084, 0.0, 0.0], [0.0, 7.275, 0.0], [0.0, 0.0, 34.4]], "fractional_positions": {"H": "0.5743 0.0766 0.7965; 0.7702 0.2075 0.7766; 0.0659 0.9448 0.7680; 0.2071 0.3706 0.7562; 0.7080 0.8503 0.7534; 0.2351 0.0811 0.7441; 0.7706 0.5465 0.7428; 0.5832 0.3755 0.7367; 0.6127 0.1089 0.7148; 0.4680 0.6940 0.7127; 0.0300 0.1898 0.2869; 0.8851 0.7746 0.2848; 0.9143 0.5082 0.2629; 0.7269 0.3371 0.2568; 0.2629 0.8022 0.2555; 0.7895 0.0334 0.2462; 0.2905 0.5132 0.2433; 0.4320 0.9388 0.2316; 0.7284 0.6770 0.2228; 0.9254 0.8088 0.2035", "O": "0.7567 0.0879 0.7894; 0.2022 0.9468 0.7483; 0.7724 0.4076 0.7417; 0.2801 0.2990 0.7353; 0.7552 0.7600 0.7341; 0.7483 0.1037 0.6953; 0.3303 0.6569 0.6940; 0.2236 0.0676 0.6752; 0.8525 0.5718 0.6715; 0.3132 0.3665 0.6433; 0.7681 0.8695 0.6379; 0.8041 0.2843 0.6294; 0.2735 0.8094 0.6256; 0.7657 0.5987 0.5852; 0.2635 0.1118 0.5849; 0.2618 0.5455 0.5750; 0.7605 0.0504 0.5727; 0.2502 0.8471 0.5323; 0.7462 0.3462 0.5316; 0.7474 0.7929 0.5209; 0.2466 0.2923 0.5204; 0.2510 0.5908 0.4792; 0.7499 0.0903 0.4786; 0.7516 0.5370 0.4679; 0.2471 0.0360 0.4672; 0.7373 0.8329 0.4268; 0.2360 0.3376 0.4246; 0.2344 0.7715 0.4147; 0.7320 0.2846 0.4144; 0.2239 0.0740 0.3740; 0.6942 0.5990 0.3702; 0.7293 0.0139 0.3617; 0.1853 0.5170 0.3564; 0.6454 0.3116 0.3280; 0.2740 0.8157 0.3243; 0.1677 0.2268 0.3056; 0.7493 0.7797 0.3042; 0.7425 0.1236 0.2655; 0.2175 0.5846 0.2643; 0.7250 0.4761 0.2579; 0.2955 0.9366 0.2513; 0.7423 0.7967 0.2102", "Zr": "0.0056 0.8368 0.6871; 0.0266 0.3268 0.6843; 0.5321 0.5957 0.6342; 0.5029 0.0860 0.6325; 0.0096 0.8271 0.5805; 0.0006 0.3273 0.5776; 0.4969 0.5714 0.5267; 0.5039 0.0690 0.5264; 0.9936 0.8138 0.4731; 0.0007 0.3116 0.4728; 0.4971 0.5559 0.4219; 0.4880 0.0561 0.4191; 0.9948 0.7978 0.3671; 0.9655 0.2881 0.3654; 0.4712 0.5564 0.3152; 0.4921 0.0464 0.3125"}}, "notes_on_the_results": {"doubts": ["Any faces with which it leaves its phase are passed over, so its faces needn't be those that it has at other thicknesses.", "The bare film that its change counts from is only metastable, 0.11 J/m² over one that has left the phase, in r²SCAN+rVV10.", "No barrier towards the lower film was calculated, so this one may only rest on a shoulder on the way there.", "Some of its molecules are on no cation, and can turn at little cost, so its levels and the vacuum's step are those of just one of many nearly tied arrangements."]}, "run_times": ["a crystal's r²SCAN+rVV10 relaxation in VASP, with steps from PET-MAD, 10 runs (12 to 24 atoms): 274 to 1,537 s each on 16 vCPUs (AMD EPYC, Intel Xeon).", "a search of the faces with the learned potential PET-MAD, 5 runs (48 to 78 atoms): 255 to 1,360 s each on 16 vCPUs (AMD EPYC, Intel Xeon).", "a film's r²SCAN+rVV10 relaxation in VASP, with steps from PET-MAD, 11 runs (48 to 78 atoms): 267 to 2,376 s each on 16 vCPUs (AMD EPYC, Intel Xeon).", "relaxations with the learned potential PET-MAD, 5 runs (48 to 78 atoms): 69 to 157 s each on 8 vCPUs (AMD EPYC, Intel Xeon).", "a film's single points in VASP, in r²SCAN+rVV10, r²SCAN, PBEsol and the LDA, with Bader's charges by critic2, 2 runs (48 to 78 atoms): 713 to 1,342 s each on 16 vCPUs (AMD EPYC).", "a film's one-shot HSE06 single point in VASP, after one in r²SCAN+rVV10, 2 runs (48 to 78 atoms): 776 to 1,437 s each on 16 vCPUs (AMD EPYC).", "a crystal's single points in VASP, in r²SCAN+rVV10, r²SCAN, PBEsol and the LDA, with Bader's charges by critic2 (12 atoms): 152 s on 8 vCPUs (Intel Xeon).", "a crystal's one-shot HSE06 single point in VASP, after one in r²SCAN+rVV10, 3 runs (12 atoms): 183 to 213 s each on 8 vCPUs (AMD EPYC).", "a crystal's single points in VASP, in r²SCAN+rVV10, r²SCAN, PBEsol and the LDA, with Bader's charges by critic2, 2 runs (12 atoms): 155 to 179 s each on 16 vCPUs (AMD EPYC).", "a film's HSE06 single point in VASP, after one in r²SCAN+rVV10 (48 atoms): 4,125 s on 32 vCPUs (Intel Xeon).", "a crystal's HSE06 single point in VASP, after one in r²SCAN+rVV10 (12 atoms): 835 s on 32 vCPUs (AMD EPYC).", "a molecule's r²SCAN+rVV10 relaxation in VASP, and its single points in the other functionals (3 atoms): 457 s on 16 vCPUs (AMD EPYC).", "a crystal's r²SCAN+rVV10 relaxation in VASP, with steps from PET-MAD, 2 runs (12 atoms): 330 to 446 s each on 8 vCPUs (Intel Xeon)."]}